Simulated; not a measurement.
{"formula": "Mg3PtIn", "space_group": "C2/m", "property": "relaxed structure and formation energy", "method": {"name": "r²SCAN", "program": "our DFT code", "known_error": "On alloys and other crystals with few anions or none in our tests, it missed measured formation enthalpies by 0.05 eV per atom and volumes by 1.5% on average. Its competing phases and elements may have used any of our builds. Put on one zero, their energies agreed within 0.13 meV per atom in nine of ten, but about one magnetic run in fifty ended in another state."}, "notes": ["A learned potential took the relaxation's first steps, and DFT finished it. No distortion of lower symmetry was looked for, except any that an order of spins or orbitals brings, so the crystal may be unstable against one.", "The values with spin–orbit coupling rest on a further run, with no atom moved. All the others leave it out. In our tests on six compounds, our DFT code and VASP differed by 0.01 eV per atom on average in the coupling's effect on the formation energy.", "The hull is built from a list of measured and predicted phases of these elements, in the same method. Most of those were relaxed by a learned potential and then loosely by DFT, which in a few left the potential's cell as it was.", "In our tests the cohesive energies of 22 transition metals missed by 0.4 eV per atom on average, and a compound carries its elements' errors in proportion.", "The states at the Fermi level are averaged over about 0.1 eV.", "A label such as Mg1 counts that element's sites, in the structure's order.", "The formation energy is relative to hcp Mg, fcc Pt and tetragonal In.", "Our list of phases has no other structure of this formula, so none was compared."], "structure": {"cell": {"a": 10.078, "b": 4.564, "c": 8.887, "beta": 92.44}, "sites": [["Mg", "4i", 0.0941, 0, 0.362], ["Mg", "4i", 0.1278, 0, 0.8947], ["Mg", "4i", 0.3865, 0, 0.3649], ["Pt", "4i", 0.2445, 0, 0.6184], ["In", "4i", 0.4113, 0, 0.8704]], "relaxed_in": "r²SCAN", "before_relaxation": {"source": "a calculated one from the Alexandria database", "space_group": "C2/m", "cell": {"a": 10.164, "b": 4.581, "c": 8.992, "beta": 91.96}, "sites": [["Mg", "4i", 0.0952, 0, 0.3631], ["Mg", "4i", 0.1251, 0, 0.8914], ["Mg", "4i", 0.3877, 0, 0.3641], ["Pt", "4i", 0.244, 0, 0.6177], ["In", "4i", 0.4089, 0, 0.871]]}}, "values": {"formation_energy_eV_per_atom": -0.462, "energy_above_hull_meV_per_atom": 68, "cohesive_energy_eV_per_atom": 3.1, "band_gap_eV": 0.0, "states_at_fermi_level_per_eV_per_atom": 0.23, "unenhanced_sommerfeld_coefficient_mJ_per_K2_per_mol_of_atoms": 0.55, "density_g_per_cm3": 6.23, "volume_Å3_per_atom": 20.42, "magnetic_order": "none", "formation_energy_with_spin_orbit_eV_per_atom": -0.449, "band_gap_with_spin_orbit_eV": 0.0, "states_at_fermi_level_with_spin_orbit_per_eV_per_atom": 0.24, "dimensions_of_bonding": 3, "is_polar": false, "nearest_neighbours_Å": {"Mg–Pt": 2.64, "Pt–In": 2.74}, "neighbours": {"Mg1": "3 Pt (1 at 2.68 and 2 at 2.80 Å), 7 Mg at 2.95 to 3.33 Å and 2 In at 3.08 Å", "Mg2": "1 Pt at 2.77 Å, 5 In (1 at 2.87, 2 at 3.13 and 2 at 3.16 Å) and 4 Mg (1 at 3.13, 2 at 3.24 and 1 at 3.25 Å)", "Mg3": "3 Pt (2 at 2.64 and 1 at 2.72 Å), 8 Mg at 2.95 to 3.33 Å and 1 In at 2.98 Å", "Pt": "7 Mg at 2.64 to 2.80 Å, 1 In at 2.74 Å and 2 Pt at 3.11 Å", "In": "1 Pt at 2.74 Å, 1 In at 2.86 Å and 8 Mg at 2.87 to 3.16 Å"}, "lowest_mixture_of_other_formulas": [{"formula": "Mg2PtIn", "space_group": "P3m1", "share_of_atoms": 0.48, "formation_energy_eV_per_atom": -0.631, "structure_is_from": "our own calculations"}, {"formula": "Mg6PtIn2", "space_group": "P-62m", "share_of_atoms": 0.36, "formation_energy_eV_per_atom": -0.354, "structure_is_from": "Alexandria"}, {"formula": "Mg3Pt", "space_group": "P6_3cm", "share_of_atoms": 0.16, "formation_energy_eV_per_atom": -0.62, "structure_is_from": "the Materials Project"}], "energy_above_that_mixture_meV_per_atom": 68}, "notes_on_the_results": {"notes": ["No moments survive from a start with parallel spins."]}, "run_times": {"relaxation_and_ground_state": ["The learned potential PET-MAD, first guess at the structure, which DFT may not use (10 atoms): 7 s on 4 vCPUs (AMD EPYC).", "Our DFT code, r²SCAN single point, 2 runs (10 atoms): 15 s (160 k-points, light settings) and 17 s (48 k-points, spin-polarised) on 4 vCPUs (Intel Xeon).", "Our DFT code, r²SCAN single point, 2 runs (10 atoms): 11 s (160 k-points, spin-polarised, light settings) and 17 s (432 k-points) on 16 vCPUs (Intel Xeon).", "Our DFT code, r²SCAN relaxation, 2 runs (10 atoms): 13 s (243 k-points, 5 steps) and 23 s (432 k-points, 4 steps) on 16 vCPUs (Intel Xeon).", "Our DFT code, r²SCAN single point with band energies (10 atoms, 240 k-points, bands at 282 k-points): 20 s on 16 vCPUs (Intel Xeon).", "Our DFT code, r²SCAN single point with density of states (10 atoms, 108 k-points, 864-point k-mesh for the density of states): 15 s on 16 vCPUs (Intel Xeon).", "Our DFT code, r²SCAN+SOC single point with density of states (10 atoms, 108 k-points, 864-point k-mesh for the density of states): 36 s on 16 vCPUs (Intel Xeon).", "Together these used 39 vCPU-minutes."]}}